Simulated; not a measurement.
{"formula": "NaCeIn2Br6", "space_group": "R3", "property": "effective masses", "method": {"name": "r²SCAN+U without spin–orbit coupling or phonons, as the bare bands' conductivity masses, averaged over each edge's carriers at 300 K", "program": "The DFT code and BoltzTraP2 26.3.1"}, "notes": ["A carrier's mass is the harmonic mean over directions.", "The distance to the next band is the least at one k-point, among the states within 0.1 eV of the edge.", "A density-of-states mass is that of one band with both spins which would hold as many carriers.", "Spin–orbit coupling on its heavy atoms can change the masses markedly.", "The moments are held in their order, which a real crystal may have lost at 300 K. Another order, even of nearly the same energy, can halve or double a heavy mass.", "Values are capped at 50 mₑ. A heavier mass is only rough, and the interpolation's noise can make it far too light.", "These masses can depend strongly on the U, and with the same U two codes differed by a quarter in one of our tests. Real carriers in such a crystal may hop as small polarons, which are left out.", "Coordinates of k are in the reciprocal axes of the conventional cell.", "The remaining notes are on the crystal's structure and ground state.", "In our tests on UO₂, CeO₂ and CeF₃, the gap in r²SCAN+U was about 1 to 3 eV too narrow (against the measured gaps in Chen and Kaltsoyannis, J. Phys. Chem. C 126, 11426, 2022; Lukens et al., Chemical Science, 2023; and Itoh et al., Journal of Luminescence, 2009).", "r²SCAN+U can choose the wrong magnetic order, or give one to a crystal that really has none."], "caution": "Some of these results are doubtful; see the notes after them.", "structure": {"cell": {"a": 8.008, "c": 19.684}, "sites": [["Na", "3a", 0, 0, 0], ["Ce", "3a", 0, 0, 0.4957], ["In", "3a", 0, 0, 0.282], ["In", "3a", 0, 0, 0.7862], ["Br", "9b", 0.0844, 0.3457, 0.5708], ["Br", "9b", 0.0819, 0.7244, 0.0688]], "relaxed_in": "r²SCAN+U (U = 1 eV on Ce)", "starting_structure": "a calculated one from the Alexandria database"}, "values": {"electron_mass_mₑ": "over 50", "electron_masses_by_direction_mₑ": {"in the ab plane": "over 50", "along c": "over 50"}, "electron_density_of_states_mass_mₑ": 25, "effective_density_of_conduction_states_at_300_K_per_cm3": 3.1e+21, "conduction_bottom_at": "zone-boundary point k = (0.5, 0, 0.5)", "distance_to_the_next_conduction_band_of_its_spin_eV": 0.0, "distance_to_the_conduction_bottom_of_the_other_spin_eV": 0.86, "hole_mass_mₑ": "over 50", "hole_masses_by_direction_mₑ": {"in the ab plane": "over 50", "along c": "over 50"}, "hole_density_of_states_mass_mₑ": 20, "effective_density_of_valence_states_at_300_K_per_cm3": 2.3e+21, "valence_top_at": "Γ", "distance_to_the_next_valence_band_of_its_spin_eV": 0.46, "distance_to_the_valence_top_of_the_other_spin_eV": 0.46}, "ground_state": {"method": "r²SCAN+U", "program": "dft", "energy_above_hull_meV_per_atom": 35, "magnetic_order": "ferromagnetic", "kind_of_order_is_decided_in_this_method": false}, "notes_on_the_results": {"notes": ["Electrons, whose edge lies at the zone-boundary point k = (0.5, 0, 0.5): 180 mₑ in the ab plane and 130 along c, with a harmonic mean of 160. Their density-of-states mass, that of one band with both spins which would hold as many carriers as all their valleys do, is 24.6 mₑ. At the edge's own wavevector, the next band of its spin lies 0.04 eV higher. Among the states within 0.1 eV of the edge, that vertical distance falls to zero. The other spin's edge lies about 0.86 eV higher.", "The valence band comes within 0.02 eV of its top at the zone-boundary point k = (0.5, 0, 0.5) too.", "Holes, whose edge lies at Γ: 6400 mₑ in the ab plane and 3400 along c, with a harmonic mean of 5000. Their band comes within 0.02 eV of that edge at the zone-boundary point k = (0.5, 0, 0.5), where the gap counts as direct. Their density-of-states mass, that of one band with both spins which would hold as many carriers as all their valleys do, is 20.4 mₑ. At the edge's own wavevector, the next band of its spin lies 0.50 eV lower. Among the states within 0.1 eV of the edge, that vertical distance falls to about 0.46 eV. The other spin's edge lies about 0.46 eV lower.", "HSE06 puts the valence top near k = (0, 0, 1), so the holes' masses may differ from these.", "The gap of these bands, 2.13 eV, is well under HSE06's, 4.14, so their edges may be other states than the real ones, or have other shapes.", "The conduction band may be cerium's 4f, which r²SCAN misplaces.", "The interpolation failed our checks on a uniform k-mesh of 125 points, so these masses are from one of 432, with any finer points near the band edges.", "The remaining notes are on the crystal's structure and ground state.", "The magnetic order is undecided, since the lowest states are too close to rank with confidence. The spins lie 8.0 Å or more apart and hardly couple, so they would be paramagnetic at all but the lowest temperatures."], "on_the_method": {"known_error": "We have no test on magnets or on bands as narrow as its electrons' and holes', whose masses depend strongly on the functional and the U, and whose real carriers often hop as small polarons."}}, "run_times": {"this_property": ["r²SCAN+U single point with band energies, 8 runs (10 atoms, 128 k-points, spin-polarised): from 31 s (bands at 23 k-points) to 2.5 min (bands at 320 k-points) on 16 vCPUs, summing to 9.9 min.", "BoltzTraP2, band interpolation and Boltzmann transport, 2 runs (10 atoms, 6 bands): 3 s (74 irreducible k-points) and 4 s (23 irreducible k-points) on 4 vCPUs.", "Together these used 2.6 vCPU-hours."]}}